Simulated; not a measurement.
{"formula": "ZrPd15Bi4", "space_group": "P4/mmm", "property": "Bader charges", "method": {"name": "r²SCAN, with Bader's analysis of the density", "program": "our DFT code", "known_error": "In our tests on over 100 crystals, our DFT code's and VASP's mean charges of an element differed by 0.01 e in the median, and by about 0.3 e at most, in perchlorates, where our DFT code's match a calculation with all the electrons."}, "notes": ["Sites are numbered by element in the order of the structure's list, and are given only where an element's atoms differ by 0.05 e or more.", "A Bader charge is not an oxidation state: in a salt it's usually smaller, and in an alloy it also counts how the atoms share the space.", "Our own script averages the atoms' charges, and gives any maximum of the density on a bond between two like atoms of a non-metal or metalloid to those atoms.", "Electrons between the atoms, as in an electride, count as an atom's unless the density has a maximum there.", "The values leave out spin–orbit coupling."], "structure": {"cell": {"a": 4.073, "c": 20.513}, "sites": [["Zr", "1a", 0, 0, 0], ["Pd", "1c", 0.5, 0.5, 0], ["Pd", "2e", 0, 0.5, 0.5], ["Pd", "2h", 0.5, 0.5, 0.1958], ["Pd", "2h", 0.5, 0.5, 0.3981], ["Pd", "4i", 0, 0.5, 0.0936], ["Pd", "4i", 0, 0.5, 0.2975], ["Bi", "2g", 0, 0, 0.1981], ["Bi", "2g", 0, 0, 0.3991]], "relaxed_in": "r²SCAN", "starting_structure": "a calculated one from the Alexandria database"}, "values": {"mean_charges_e": {"Zr": 1.83, "Pd": -0.29, "Bi": 0.63}, "charges_of_unlike_sites_e": {"Pd1": -0.49, "Pd2": -0.21, "Pd3": -0.24, "Pd4": -0.22, "Pd5": -0.41, "Pd6": -0.22}, "mean_basin_volumes_Å3": {"Zr": 12.5, "Pd": 16.8, "Bi": 19.0}}, "ground_state": {"method": "r²SCAN", "program": "our DFT code", "energy_above_hull_meV_per_atom": 28, "magnetic_order": "none"}, "run_times": {"this_property": ["Our DFT code, r²SCAN single point with Bader charges (20 atoms, 676 k-points): 47 s on 16 vCPUs (Intel Xeon)."]}}